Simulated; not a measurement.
{"formula": "Sr2CuF7", "space_group": "C2/c", "property": "electric field gradients and quadrupole couplings", "method": {"name": "r²SCAN", "program": "dft", "known_error": "In our tests on 74 crystals, 83 quadrupole couplings of various elements lay typically 10% from the measured ones, and within 25% four times in five, though small ones can be far off."}, "notes": ["The gradients are for atoms at rest. Vzz is the tensor's principal value of largest size. A coupling is the size of eQVzz/h, for the isotope's tabulated quadrupole moment Q (Stone, IAEA, INDC(NDS)-0833, 2021). A site's number counts its element's sites in the structure's order.", "The remaining notes are on the crystal's structure and ground state.", "In our tests on oxides and fluorides of Cu or Ag that is beyond divalent, the gap in r²SCAN was typically 45 to 65% narrower than HSE06's, which may itself be too wide."], "caution": "Some of these results are doubtful; see the notes after them.", "values": {"sites": {"Sr": {"Vzz_1e21_V_per_m2": -3.87, "asymmetry": 0.96, "isotope": "87Sr", "quadrupole_coupling_size_MHz": 28.5, "highest_NQR_line_MHz": 4.38}, "Cu": {"Vzz_1e21_V_per_m2": -29.5, "asymmetry": 0.04, "Vzz_axis": "along b", "isotope": "63Cu", "quadrupole_coupling_size_MHz": 157, "highest_NQR_line_MHz": 78.6}, "F1": {"Vzz_1e21_V_per_m2": 2.51, "asymmetry": 0.81}, "F2": {"Vzz_1e21_V_per_m2": 20.6, "asymmetry": 0.06}, "F3": {"Vzz_1e21_V_per_m2": 20.2, "asymmetry": 0.14}, "F4": {"Vzz_1e21_V_per_m2": -2.26, "asymmetry": 0.4}}}, "structure": {"cell": {"a": 12.108, "b": 8.027, "c": 6.413, "beta": 103.98}, "sites": [["Sr", "8f", 0.1633, 0.1568, 0.2419], ["Cu", "4e", 0, 0.7117, 0.25], ["F", "4e", 0, 0.9851, 0.25], ["F", "8f", 0.0259, 0.3001, 0.4893], ["F", "8f", 0.1463, 0.2928, 0.8744], ["F", "8f", 0.2399, 0.0878, 0.6085]], "relaxed_in": "r²SCAN", "starting_structure": "a calculated one from the Alexandria database"}, "ground_state": {"method": "r²SCAN", "program": "dft", "energy_above_hull_meV_per_atom": 77, "magnetic_order": "none"}, "notes_on_the_results": {"notes": ["By Löwdin's projections, Cu's d orbitals hold 8.95 electrons, and dxy + dx²−y² − (dxz + dyz)/2 − dz² is −0.93, with z along the axis of Vzz. These counts move charge from anions to cations, so they compare only between sites with like neighbours, and to about 0.03 electron. A positive imbalance makes Vzz more positive, but uneven p orbitals, which aren't counted, often outweigh it.", "Where the asymmetry is near 1, Vzz's sign and axis say little.", "The remaining notes are on the crystal's structure and ground state.", "The crystal's relaxation moved far from the starting structure."]}, "run_times": {"this_property": ["r²SCAN single point with electric field gradients (20 atoms, 126 k-points): 12 s on 16 vCPUs (AMD EPYC).", "r²SCAN single point (20 atoms, 126 k-points): 14 s on 16 vCPUs (AMD EPYC).", "Together these used 6.9 vCPU-minutes."]}}